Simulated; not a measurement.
{"fragment": "CH3CHOH", "formula": "C2H5O", "covered_by": "hfac*, 2 in the cell, or 1.3 a nm²", "abbreviations": {"hfac": "hexafluoroacetylacetonate, C5HO2F6"}, "face": "Ru(0001)", "about": "Part of a network of reactions for the thermal atomic layer deposition of Ru on itself. The slab was cut from the crystal at rev-vdW-DF2's lattice (a = 2.711, c = 4.276 Å), and is 6.4 Å thick, with its lowest 50% of atoms held. In rev-vdW-DF2's tests of this slab with Cl, CO and an adatom, a finer k-mesh than the energies' moved an energy of adsorption by up to 0.01 eV (0.5%), a wider cell (where the site was the same) by 0.01 eV (0.6%), and more held layers by 0.07 eV (3.3%), where the percentages are of those energies' mean size.", "method": "Plane-wave PAW DFT in our DFT code. rev-vdW-DF2 made the structures and vibrations, from starts that learned potentials proposed, and r²SCAN+rVV10, optB88-vdW and RPBE are single points on those structures. optB88-vdW is close kin to rev-vdW-DF2, so their agreement shows little. RPBE has no dispersion, so it binds large fragments too weakly, to the slab and to each other. A star marks what is adsorbed. Energies are electronic, with no zero-point energy unless they say so. PET-MAD ran with D3 dispersion. The slab is Ru100, with its lowest 50 atoms held, in a cell of 1.59 nm² by 25 Å, with a dipole correction. Its k-mesh is 2×2 shifted for structures and 3×3 shifted for energies, which are extrapolated from a Gaussian smearing of 0.2 eV. Each energy had a search for lower electronic states. rev-vdW-DF2's also tested for a magnet, and the other methods have spin only where it found one. In a bond or a structure the slab's atoms are marked (s) and the layer's (l), and z is from the slab's highest atom under the layer alone. Atoms count as bonded within 1.22 times the sum of their covalent radii plus 0.1 Å, and hollows of different stacking aren't told apart. Wavenumbers are with the slab held still, so by the reduced mass the stretch of a bond to one of its atoms is too low, by up to about half where that atom is much the lighter. The layer is held still too, so the stretch of a heavy atom's bond to one of its light atoms can be several times too low. The layer's copies are spectators, and whatever the equation names is added to them. Every structure has that same count, which stay whole on the slab but are arranged anew, and its energy is taken against the layer alone, as its own search arranged it, which needn't be the lowest way. What is added can squeeze the spectators into the rest of a small cell, which can cost more than on a wide face at this coverage. Only a metal atom that is added, bare or in a complex, may bond to spectators, and not if one of its ligands is their like. Any other bond to one counts as another species, and so as another step. Whether such a layer would form, or last at a process's temperature, isn't tested here.", "the_layer_alone_in_rev-vdW-DF2": {"copies_by_their_bonds": {"C to 1 Ru (×2); C to 2 Ru; O to 2 Ru (×2)": 2}}, "known_errors": ["Against 9 binding energies of H, O and small molecules on Ru, Rh and Ir, derived from measurements, the mean absolute error was 0.33 eV (29% of the mean size) in rev-vdW-DF2, 0.49 (43%) in r²SCAN+rVV10, 0.33 (29%) in optB88-vdW and 0.29 (25%) in RPBE. In rev-vdW-DF2, all of them were too strong. RPBE's error is mostly that of NH₃ and two alkanes, which it binds too weakly or not at all. In rev-vdW-DF2, 7 differences between them of over 0.2 eV (0.61 on average) were 25% off, and 100% had the right sign. So rev-vdW-DF2 missed our pass mark (0.2 eV and 25%, with differences under 50% off and 85% right in sign). Trends between faces are barely tested. No measured case had a halogen, a precursor or a large ligand, or was on Mo or a compound.", "That check is of clean faces. Among spectators only two values were checked, water's binding among O on Ru and CO's barrier to burning among O on Rh (with 0.44 of a layer, against the measured 0.5), and the mean absolute error was 0.18 eV (20% of the mean size) in rev-vdW-DF2, 0.33 (37%) in r²SCAN+rVV10, 0.18 (21%) in optB88-vdW and 0.27 (30%) in RPBE. These are too few for a pass.", "A lower arrangement may exist. A fragment that is no step's reactant has seldom had such a start.", "Of 161 random states and tops on covered faces, a search twice as long from another seed found one lower by over 0.1 eV for 29 (18%), by 1.12 eV at most, and only a higher one for 25. It found one for 1 of the 2 that had none.", "In 14 random cases with no spin in the narrower cells, VASP's r²SCAN+rVV10 gave the saddles' heights over their two ends within 0.008 eV of this program's on average (1.0% of their mean size), and 0.04 eV at worst."], "search": "The learned potential PET-MAD relaxed 73 starts, and then 32 changes to the lowest. Some were set aside, as it bonded to a spectator (5 starts). Another learned potential relaxed the lowest again. DFT relaxed 4 of the proposed structures.", "reaction": "2 CH4(g) + H2O(g) → CH3CHOH* + 2.5 H2(g)", "its_energy_eV": {"covered": {"rev-vdW-DF2": 1.0, "r²SCAN+rVV10": 1.05, "optB88-vdW": 0.93, "RPBE": 2.38, "range": "1.45 eV, 108% of their mean size (0.12 eV without RPBE)", "signs": "agree"}, "clean": {"rev-vdW-DF2": 1.23, "r²SCAN+rVV10": 1.24, "optB88-vdW": 1.26, "RPBE": 2.47}}, "rise_from_the_clean_face_eV": {"rev-vdW-DF2": -0.23, "r²SCAN+rVV10": -0.19, "optB88-vdW": -0.33, "RPBE": -0.08, "range": "0.25 eV, 120% of their mean size (0.14 eV without RPBE)", "signs": "agree"}, "in_rev-vdW-DF2": {"bonded": "C to 1 Ru; O to 1 Ru", "bonded_on_the_clean_face": "C to 2 Ru; H to 1 Ru; O to 1 Ru", "bonds_to_the_slab_Å": {"C5–Ru(s)": [2.15], "O7–Ru(s)": [2.19]}, "own_bonds_Å": {"C1–H2": 1.11, "C1–H3": 1.1, "C1–H4": 1.1, "C1–C5": 1.51, "C5–H6": 1.1, "C5–O7": 1.48, "O7–H8": 0.99}, "bader_charge_e": -0.12, "bader_charges_e": {"C1": 0.02, "H2": -0.01, "H3": 0.03, "H4": 0.02, "C5": 0.21, "H6": 0.03, "O7": -1.03, "H8": 0.61}, "work_function_eV": {"the_layer_alone": 5.59, "with_it": 5.3}, "wavenumbers_cm-1": "62 128 191 210 257 331 412 479 756 808 899 979 1044 1099 1250 1318 1349 1399 1418 2876 2926 2944 2990 3253", "to_the_nearest_spectators_Å": ["H8–O(l) 1.75", "H3–O(l) 2.90"], "structure_Å": "C1 0.00 0.00 2.85; H2 0.63 0.83 2.48; H3 0.61 -0.92 2.84; H4 -0.27 0.23 3.90; C5 -1.24 -0.19 2.01; H6 -1.90 -0.96 2.44; O7 -2.01 1.08 2.03; H8 -2.94 0.86 2.29; Ru(s) -0.93 -0.75 -0.04; Ru(s) -2.21 1.56 -0.09; O(l) -4.45 0.22 1.66; O(l) 1.69 -3.34 1.68"}, "notes": ["Some of the clean face's values are from a cell of another width."], "run_times": ["a search for a fragment's layers with the learned potential PET-MAD (212 atoms): 6,185 s on 16 vCPUs (AMD EPYC).", "anneals by molecular dynamics, and relaxations with a learned potential, and not DFT (128 atoms): 89 s on one shared H100.", "relaxations with a learned potential, and not DFT, 2 runs (128 to 136 atoms): 2 s each on one shared H100.", "rev-vdW-DF2 relaxation of a slab in our DFT code, 8 runs (128 to 136 atoms): 179 to 826 s each on 16 vCPUs (AMD EPYC, Intel Xeon).", "a run of our DFT code that needed more memory (128 atoms): 363 s on 16 vCPUs (AMD EPYC).", "rev-vdW-DF2 single point on a slab in our DFT code, with a search for lower electronic states (128 atoms): 447 s on 32 vCPUs (AMD EPYC).", "a search for a fragment's poses with the learned potential PET-MAD (108 atoms): 551 s on 16 vCPUs (AMD EPYC).", "a search for a fragment's poses among spectators with the learned potential PET-MAD (136 atoms): 474 s on 16 vCPUs (AMD EPYC).", "rev-vdW-DF2 single point on a slab in our DFT code, with a search for lower electronic states, 3 runs (128 to 136 atoms): 69 to 983 s each on 16 vCPUs (AMD EPYC).", "r²SCAN+rVV10 single point on a slab in our DFT code, with a search for lower electronic states, 2 runs (128 to 136 atoms): 574 to 583 s each on 16 vCPUs (Intel Xeon).", "optB88-vdW single point on a slab in our DFT code, with a search for lower electronic states, 2 runs (128 to 136 atoms): 120 to 141 s each on 16 vCPUs (AMD EPYC).", "RPBE single point on a slab in our DFT code, with a search for lower electronic states, 2 runs (128 to 136 atoms): 119 to 124 s each on 16 vCPUs (AMD EPYC).", "rev-vdW-DF2 force constants of an adsorbate by finite differences in our DFT code, 2 runs (136 atoms): 1,417 to 3,671 s each on 16 vCPUs (Intel Xeon)."]}